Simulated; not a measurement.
{"formula": "HfS2", "space_group": "P-3m1", "property": "Seebeck coefficient against doping and temperature", "of": {"carriers": "holes"}, "method": {"name": "Boltzmann equation at a constant relaxation time, on HSE06's bands with spin–orbit coupling, as our own script fitted them to its levels and r²SCAN's", "program": "The DFT code and BoltzTraP2 26.3.1"}, "notes": ["BoltzTraP2 interpolated the bands from 400 k-points that symmetry leaves distinct, and misses further points near the edges by about 2 meV.", "Each mass is that of one parabolic band with as many holes and the same conductivity or Seebeck coefficient.", "The values without an axis are for grains of all orientations side by side.", "While one sign of carrier conducts, the coefficient depends on how the relaxation time changes with energy, and not on its length. The second set of values has scattering in proportion to the density of states, which in doped crystals missed measurements by more, nearly always falling short, and sometimes had the wrong sign.", "Doping only moves the Fermi level in the static crystal's bands, which is crude at 10²¹ per cm³. Phonon drag and polarons are left out, and whether the crystal can be so doped or so heated isn't calculated.", "The remaining notes are on the crystal's structure and ground state.", "A crystal with this formula and space group has been made, but this one began from another, predicted structure, and needn't have the same arrangement of atoms.", "The gap in r²SCAN+rVV10 is typically 20 to 30% too narrow, by our tests."], "caution": "Some of these results are doubtful; see the notes after them.", "structure": {"cell": {"a": 3.63, "c": 5.88}, "sites": [["Hf", "1a", 0, 0, 0], ["S", "2d", "1/3", "2/3", 0.2446]], "relaxed_in": "r²SCAN+rVV10", "starting_structure": "a guess, made by putting other elements into another crystal's structure, and relaxing or resizing it with learned potentials"}, "values": {"net_doping_per_cm3": [1e+18, 1e+19, 1e+20, 1e+21], "seebeck_coefficient_microvolt_per_K": {"300 K": [576, 378, 182, 47], "600 K": [652, 453, 258, 93], "900 K": [702, 504, 308, 133]}, "seebeck_coefficient_with_scattering_by_density_of_states_microvolt_per_K": {"300 K": [566, 367, 169, 23], "600 K": [624, 425, 227, 55], "900 K": [662, 464, 266, 86]}, "seebeck_coefficient_by_axis_microvolt_per_K": {"a": {"300 K": [629, 430, 231, 68], "600 K": [710, 511, 312, 124], "900 K": [757, 558, 360, 166]}, "c": {"300 K": [563, 365, 168, 28], "600 K": [626, 428, 231, 60], "900 K": [666, 468, 271, 92]}}, "conductivity_over_relaxation_time_1e18_per_ohm_m_s": {"300 K": [0.034, 0.34, 3.3, 32], "600 K": [0.033, 0.33, 3.3, 32], "900 K": [0.032, 0.32, 3.2, 31]}, "conductivity_over_relaxation_time_by_axis_1e18_per_ohm_m_s": {"a": {"300 K": [0.0098, 0.1, 1.1, 24], "600 K": [0.015, 0.15, 1.6, 24], "900 K": [0.019, 0.19, 2.0, 26]}, "c": {"300 K": [0.082, 0.81, 7.7, 50], "600 K": [0.069, 0.68, 6.6, 46], "900 K": [0.058, 0.58, 5.6, 42]}}, "undoped_seebeck_coefficient_microvolt_per_K": {"900 K": -179}, "undoped_seebeck_coefficient_with_scattering_by_density_of_states_microvolt_per_K": {"900 K": 187}, "undoped_seebeck_coefficient_by_axis_microvolt_per_K": {"a": {"900 K": -648}, "c": {"900 K": 991}}, "undoped_conductivity_over_relaxation_time_1e18_per_ohm_m_s": {"900 K": 0.00023}, "undoped_conductivity_over_relaxation_time_by_axis_1e18_per_ohm_m_s": {"a": {"900 K": 0.00024}, "c": {"900 K": 0.0002}}, "undoped_carriers_of_each_sign_per_cm3": {"900 K": 3100000000000000.0}, "fermi_level_below_the_valence_band_top_eV": {"300 K": [-0.12, -0.06, 0.01, 0.19], "600 K": [-0.28, -0.16, -0.03, 0.18], "900 K": [-0.46, -0.28, -0.1, 0.16]}, "conductivity_mass_in_electron_masses": {"300 K": [0.84, 0.84, 0.85, 0.87], "600 K": [0.86, 0.86, 0.86, 0.89], "900 K": [0.87, 0.87, 0.88, 0.91]}, "seebeck_mass_in_electron_masses": {"300 K": [1.9, 1.9, 1.8, 1.6], "600 K": [1.7, 1.7, 1.7, 1.7], "900 K": [1.7, 1.7, 1.7, 1.7]}, "highest_power_factor_over_relaxation_time_1e10_W_per_m_K2_s": {"300 K": 11, "600 K": 29, "900 K": 55}, "doping_at_that_power_factor_per_cm3": {"300 K": 1e+20, "600 K": 5e+20, "900 K": 1e+21}, "seebeck_coefficient_at_that_power_factor_microvolt_per_K": {"300 K": 155, "600 K": 139, "900 K": 133}, "gap_of_these_bands_eV": 1.84}, "ground_state": {"method": "r²SCAN+rVV10", "program": "dft", "energy_above_hull_meV_per_atom": 0, "magnetic_order": "none"}, "notes_on_the_results": {"notes": ["The bands are r²SCAN's, corrected by a fit to HSE06's own levels at 72 k-points. Near the edges the fit misses a point that is left out of it by about 3 meV, on average.", "The bands have a gap of 1.84 eV, against a gap of 1.34 eV in r²SCAN with spin–orbit coupling.", "Within 0.3 eV of their top, the valence bands have maxima at Γ (one valley), at Γ (one valley, 0.07 eV lower) and at Γ (one valley, 0.28 eV lower).", "The undoped values hang on the gap, and the coefficient above all on the assumption that electrons and holes have the same relaxation time. At 900 K the two sets disagree even in its sign, so the bands alone don't settle it. At 900 K they hold only for a perfect crystal, since a real one's defects can outnumber so few carriers. At 900 K the coefficient can be tens of μV/K off, since the sums count no state over 18 kT from the Fermi level. At 300 and 600 K the gap is too wide for the sums to give them.", "The highest power factor is sought among the dopings of 10¹⁷ to 10²¹ per cm³ that give the coefficient the carriers' own sign, and leave the Fermi level within 0.5 eV of the gap. At 900 K it is still rising at one of those limits.", "The remaining notes are on the crystal's structure and ground state.", "The crystal's relaxation began in space group P-3m1 with 9 atoms in the primitive cell, and ended within 0.03 Å of a smaller cell in that group.", "Only estimates put some other structures of this formula higher, so one may still be lower. They rest on stored DFT results in the DFT code's r²SCAN, shifted by a fit to the scale of the DFT code's r²SCAN+rVV10. Only the shift depends on structures that a learned potential relaxed."], "on_the_method": {"known_error": "In our only tests with gaps over 1 eV in r²SCAN, on three oxides and TiCoSb, whose gaps reach 2.2 eV, it fell short of all 14 measured coefficients, typically by a third."}}, "run_times": {"this_property": ["r²SCAN single point, 2 runs (3 atoms): 4 s (196 k-points) and 5 s (700 k-points) on 4 vCPUs (AMD EPYC).", "r²SCAN single point with band energies, 2 runs (3 atoms, 196 k-points): 6 s (bands at 119 k-points) and 6 s (bands at 61 k-points) on 4 vCPUs (AMD EPYC).", "r²SCAN+SOC single point with band energies, 5 runs (3 atoms, 196 k-points): from 7 s (bands at 2 k-points) to 15 s (bands at 127 k-points) on 4 vCPUs (AMD EPYC), summing to 53 s.", "r²SCAN+SOC single point with band energies (3 atoms, 196 k-points, bands at 215 k-points): 8 s on 16 vCPUs (AMD EPYC).", "Gaussian-process model of a hybrid's correction to the bands, 3 runs: 2 s each on 4 vCPUs (AMD EPYC), summing to 6 s.", "HSE06+SOC single point with band energies, 2 runs (3 atoms, 144 k-points, light settings): 22 s (bands at 20 k-points) and 39 s (bands at 28 k-points) on 16 vCPUs (AMD EPYC).", "BoltzTraP2, band interpolation and Boltzmann transport (3 atoms, 5 bands, 400 irreducible k-points): 15 s on 4 vCPUs (AMD EPYC).", "BoltzTraP2, band interpolation and search for valleys (3 atoms, 5 bands, 400 irreducible k-points): 11 s on 4 vCPUs (AMD EPYC).", "Together these used 25 vCPU-minutes."]}}